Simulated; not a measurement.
{"series": "Adatoms on Ta(110) with In in a quarter of its top layer", "what_changes": "the adatom", "about": "These values are gathered from the members' own records, and the series may have further members that aren't given here. A pair of members is compared in the methods that have both. The methods disagree on it if two put it in opposite orders, each by more than any stated margin, and it's otherwise too close to tell if one is within that margin. Signs are counted likewise. A percentage is null where the mean size is within the margin. Agreement between methods doesn't show that they're right.", "quantities": [{"quantity": "barrier for hopping, in the easiest direction, in eV", "methods_and_checks": ["Plane-wave PAW in the DFT code. Sites and paths were searched on a learned potential that was corrected to each member's first method, and were converged in every semilocal one, while any hybrid's values are single points. A barrier for hopping is the highest saddle on the lowest route that was found from the adatom's lowest site to a copy of it, less that site's energy. On flat faces, mostly of metals, r²SCAN+rVV10's barriers have a median error of 26% against 87 measurements, which misses our mark of 20%. No strained, capped, alloyed or partly covered metal was among them."], "members": [{"member": "Co", "note": "Its own record lists a doubt.", "r²SCAN+rVV10": 1.01, "PBEsol": 1.445, "RPBE": 1.271}, {"member": "Cu", "r²SCAN+rVV10": 0.767, "PBEsol": 0.773, "RPBE": 0.699}, {"member": "Mo", "r²SCAN+rVV10": 1.381, "PBEsol": 1.655, "RPBE": 1.575}, {"member": "Ru", "r²SCAN+rVV10": 1.892, "PBEsol": 1.861, "RPBE": 1.678}], "agreement": {"margin": 0.02, "all methods": {"on_each_member's_sign": {"agree": 4, "disagree": 0}, "on_each_pair's_order": {"agree": 6, "disagree": 0}}, "PBEsol against r²SCAN+rVV10": {"on_each_member's_sign": {"agree": 4, "disagree": 0}, "on_each_pair's_order": {"agree": 6, "disagree": 0}, "mean_difference": 0.171, "mean_absolute_difference_as_percent_of_the_mean_size": 14.8, "mean_absolute_difference_in_changes_between_members_as_percent_of_their_mean_size": 44.5}, "RPBE against r²SCAN+rVV10": {"on_each_member's_sign": {"agree": 4, "disagree": 0}, "on_each_pair's_order": {"agree": 6, "disagree": 0}, "mean_difference": 0.0432, "mean_absolute_difference_as_percent_of_the_mean_size": 14.6, "mean_absolute_difference_in_changes_between_members_as_percent_of_their_mean_size": 45.0}}}, {"quantity": "barrier for exchange with a surface atom, in eV", "methods_and_checks": ["Plane-wave PAW in the DFT code. Sites and paths were searched on a learned potential that was corrected to each member's first method, and were converged in every semilocal one, while any hybrid's values are single points. In an exchange the adatom takes a surface atom's place, and that atom becomes the adatom. On flat faces, mostly of metals, r²SCAN+rVV10's barriers have a median error of 26% against 87 measurements, which misses our mark of 20%. No strained, capped, alloyed or partly covered metal was among them."], "members": [{"member": "Co", "note": "Its own record lists a doubt.", "r²SCAN+rVV10": 0.907, "PBEsol": 0.775, "RPBE": 0.752}, {"member": "Mo", "r²SCAN+rVV10": 0.925, "PBEsol": 0.931, "RPBE": 0.807}, {"member": "Ru", "r²SCAN+rVV10": 1.553, "PBEsol": 1.475}, {"member": "W", "note": "Its own record lists a doubt.", "r²SCAN+rVV10": 0.983, "PBEsol": 1.0, "RPBE": 0.861}], "agreement": {"margin": 0.02, "all methods": {"on_each_member's_sign": {"agree": 4, "disagree": 0}, "on_each_pair's_order": {"agree": 5, "disagree": 0, "too_close_to_tell": 1}}, "PBEsol against r²SCAN+rVV10": {"on_each_member's_sign": {"agree": 4, "disagree": 0}, "on_each_pair's_order": {"agree": 5, "disagree": 0, "too_close_to_tell": 1}, "mean_difference": -0.0467, "mean_absolute_difference_as_percent_of_the_mean_size": 5.3, "mean_absolute_difference_in_changes_between_members_as_percent_of_their_mean_size": 26.6}, "RPBE against r²SCAN+rVV10": {"on_each_member's_sign": {"agree": 3, "disagree": 0}, "on_each_pair's_order": {"agree": 2, "disagree": 0, "too_close_to_tell": 1}, "mean_difference": -0.132, "mean_absolute_difference_as_percent_of_the_mean_size": 14.0, "mean_absolute_difference_in_changes_between_members_as_percent_of_their_mean_size": 48.7}}}, {"quantity": "adsorption energy, in eV", "methods_and_checks": ["Plane-wave PAW in the DFT code. Sites and paths were searched on a learned potential that was corrected to each member's first method, and were converged in every semilocal one, while any hybrid's values are single points. An adsorption energy is from the clean slab and the free atom, and is negative where the atom binds. Against 26 measured adsorption energies of metal atoms, nearly all on metals, r²SCAN+rVV10's median error is 26% (0.53 eV; always guessing the measured median gives 15%), and it binds too strongly in 21. That misses our mark of 10%."], "members": [{"member": "Co", "note": "Its own record lists a doubt.", "r²SCAN+rVV10": -4.258, "PBEsol": -5.323, "RPBE": -4.073}, {"member": "Cu", "r²SCAN+rVV10": -3.867, "PBEsol": -3.832, "RPBE": -3.062}, {"member": "Mo", "r²SCAN+rVV10": -4.197, "PBEsol": -5.329, "RPBE": -4.163}, {"member": "Ru", "r²SCAN+rVV10": -6.403, "PBEsol": -7.333, "RPBE": -5.98}, {"member": "W", "note": "Its own record lists a doubt.", "r²SCAN+rVV10": -5.793, "PBEsol": -6.695, "RPBE": -5.494}], "agreement": {"margin": 0.02, "all methods": {"on_each_member's_sign": {"agree": 5, "disagree": 0}, "on_each_pair's_order": {"agree": 9, "disagree": 1}}, "PBEsol against r²SCAN+rVV10": {"on_each_member's_sign": {"agree": 5, "disagree": 0}, "on_each_pair's_order": {"agree": 9, "disagree": 0, "too_close_to_tell": 1}, "mean_difference": -0.799, "mean_absolute_difference_as_percent_of_the_mean_size": 16.6, "mean_absolute_difference_in_changes_between_members_as_percent_of_their_mean_size": 37.4}, "RPBE against r²SCAN+rVV10": {"on_each_member's_sign": {"agree": 5, "disagree": 0}, "on_each_pair's_order": {"agree": 9, "disagree": 1}, "mean_difference": 0.349, "mean_absolute_difference_as_percent_of_the_mean_size": 7.1, "mean_absolute_difference_in_changes_between_members_as_percent_of_their_mean_size": 26.7}}}]}